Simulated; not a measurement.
{"formula": "CaYAuGa", "space_group": "P4mm", "property": "orbital make-up of the electronic states", "method": {"name": "r²SCAN, with Löwdin's projections of the states", "program": "our DFT code", "known_error": "In our tests on 61 crystals, our DFT code and VASP agreed within 0.05 eV on a centre and 1 point on a share nine times in ten, but another choice of orbitals often changes a share by 10 to 60% of itself, and typically moves a centre by 0.1 eV, or by 0.3 for an early metal's d and 0.7 for a metal's p."}, "notes": ["Our DFT code projects the states on free atoms' orbitals, made orthogonal by Löwdin's method, and our own script averages over energy, so counts and shares are approximate.", "A shell's centre is the mean energy of the middle 80% of its filled states, over all its element's atoms, and its marks are the means around their 10% and 90% points. Its count includes its share of the bonds, so a formally empty shell has one too.", "Energies are from the Fermi level, and states are counted down to −12 eV, or −17 for Y 4d, Ga 4s and Ga 4p. A shell may have gaps between its marks, so its centre is a mean and needn't be a level. Weight in a distant band can pull a mark far out, and the centre too.", "Densities of states are of both spins, and are converged to about 5%, except beside narrow peaks and in dips. Those at the Fermi level are averaged over about 0.1 eV, so beside a steep edge they take in its tail.", "The rest of the states lies in shells that aren't named, such as most elements' outer s, or in no orbital, as between the atoms. Most metals' empty p shells aren't projected on, so their neighbours' counts and shares take in part of that weight.", "The empty d shell of Ca is projected on for the shares, and not for the counts.", "The d shells of Ca and Y are wide enough to take in part of the neighbours' states, so their weight in the filled states and at the Fermi level can be too high.", "These states are calculated without spin–orbit coupling, which would split Au 5d."], "values": {"filled_shells": {"Y 4d": {"electrons_per_atom": 2.2, "centre_eV": -2.52, "lower_mark_eV": -5.8, "upper_mark_eV": -0.3}, "Au 5d": {"electrons_per_atom": 9.7, "centre_eV": -4.85, "lower_mark_eV": -5.4, "upper_mark_eV": -4.2}, "Ga 4s": {"electrons_per_atom": 1.4, "centre_eV": -6.06, "lower_mark_eV": -7.5, "upper_mark_eV": -3.0}, "Ga 4p": {"electrons_per_atom": 2.6, "centre_eV": -1.72, "lower_mark_eV": -4.7, "upper_mark_eV": -0.4}}, "states_at_the_fermi_level_per_eV_per_atom": 0.46, "mean_states_per_eV_per_atom_in_ranges_from_the_fermi_level": {"−1.5 to 0 eV": 0.55, "−0.3 to 0 eV": 0.49, "0 to 0.3 eV": 0.52, "0 to 1.5 eV": 0.55}, "shares_at_the_fermi_level_percent": {"Y 4d": 33, "Ga 4p": 28, "Ca 3d": 17, "Au 5d": 4, "Ga 4s": 2, "the rest": 16}, "states_at_the_fermi_level_per_eV_per_atom_of_its_element": {"Ca 3d": 0.31, "Y 4d": 0.61, "Au 5d": 0.07, "Ga 4s": 0.043, "Ga 4p": 0.53}}, "structure": {"cell": {"a": 3.608, "c": 7.233}, "sites": [["Ca", "1a", 0, 0, 0], ["Y", "1a", 0, 0, 0.4929], ["Au", "1b", 0.5, 0.5, 0.2669], ["Ga", "1b", 0.5, 0.5, 0.7319]], "relaxed_in": "r²SCAN", "starting_structure": "a calculated one from the Alexandria database"}, "ground_state": {"method": "r²SCAN", "program": "our DFT code", "energy_above_hull_meV_per_atom": 83, "magnetic_order": "none"}, "notes_on_the_results": {"notes": ["Within 1.5 eV of the Fermi level the density of states, per eV and atom and averaged over about 0.1 eV, is highest (0.89) at +1.05 eV. Within 1.5 eV of the Fermi level it is lowest (0.38) at +0.65 eV."]}, "run_times": {"this_property": ["Our DFT code, r²SCAN single point with density of states, 2 runs (4 atoms, 500 k-points, 2,916-point k-mesh for the density of states): 81 to 82 s each on 4 vCPUs (Intel Xeon).", "Of these, the runs added for the analysis of the shells (methods run: r²SCAN) used 5.4 vCPU-minutes.", "Of these, the runs added for the analysis of the Fermi level (methods run: r²SCAN) used 5.5 vCPU-minutes.", "A calculation may also rest on runs that weren't added for it."]}}